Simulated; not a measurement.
{"formula": "Ni5Cu2Ga2", "space_group": "C2/m", "property": "optical response and colour of a metal", "method": {"name": "r²SCAN", "program": "dft", "known_error": "In our tests on 21 metals, its reflectance near 633 nm missed the measured one by 4 percentage points in the median, but by 19 to 28 in copper, TiN and AuAl₂, and in an earlier test by 38 in VN."}, "notes": ["The spectrum is that of independent particles, without local fields or spin–orbit coupling. The free electrons' damping isn't calculated, but taken as 0.1 eV. The transitions between bands are smeared by 0.1 eV, and their lifetimes, which would smooth peaks and dips, are left out.", "A reflectance is a flat surface's at normal incidence, and the colour is that of its mirror reflection in daylight. They and ε are means over polarisations. The film is free-standing and has that mean ε, and the sunlight is AM1.5G. The sphere is far smaller than the wavelength, and a value for a range is a mean over photon energy.", "r²SCAN puts the filled d bands of Cu too high, so any transitions from them begin too low, in a true metal by some tenths of an eV.", "The lowest plasmon is taken as the first energy at which ε₁ rises through zero with an ε₂ under 2, or under 5 if that zero is sharp. The strongest peak of energy loss can lie far higher. Over 8 eV ε₁ often grazes zero, so the plasmon can be many eV wide, and another zero could have counted. Its energy hasn't been tested against measurement."], "structure": {"cell": {"a": 10.794, "b": 3.622, "c": 5.484, "beta": 107.91}, "sites": [["Ni", "2a", 0, 0, 0], ["Ni", "4i", 0.2183, 0, 0.3287], ["Ni", "4i", 0.3386, 0, 0.0055], ["Cu", "4i", 0.442, 0, 0.6658], ["Ga", "4i", 0.1272, 0, 0.6878]], "relaxed_in": "r²SCAN", "starting_structure": "a calculated one from the Alexandria database"}, "values": {"unscreened_plasma_energy_of_free_electrons_eV": 4.5, "least_unscreened_plasma_energy_over_polarisations_eV": 3.81, "polarisation_of_plasmon_and_onset": "in the direction in which the crystal conducts best", "lowest_plasmon_eV": 16.71, "interband_onset_eV": null, "reflectance_percent": {"450 nm": 52, "550 nm": 58, "633 nm": 63, "650 nm": 64}, "permittivity_at_633_nm": {"ε1": -8.8, "ε2": 17}, "interband_ε2": {"0.5 eV": 83, "0.75 eV": 61, "1 eV": 47, "1.25 eV": 32, "1.5 eV": 25, "2 eV": 16, "3 eV": 10, "5 eV": 8.1}, "plasmonic_quality_−ε1/ε2_at_633_nm": 0.52, "colour_CIELAB": {"L*": 81, "a*": 2, "b*": 6, "C*": 6}, "sunlight_absorbed_by_an_opaque_piece_percent": 34, "daylight_through_a_10_nm_film_percent": 29, "width_of_hyperbolic_range_eV": 0.0, "absorption_of_a_small_sphere_in_water_um2_per_um3": {"400 to 700 nm": 20, "700 to 1350 nm": 4.3}, "mean_interband_ε2_from_800_to_2500_nm": 47}, "ground_state": {"method": "r²SCAN", "program": "dft", "energy_above_hull_meV_per_atom": 81, "magnetic_order": "none"}, "notes_on_the_results": {"notes": ["The free electrons' plasma energy is 4.50 eV (5.1 at 14° from c, 4.5 along b and 3.8 at 32° from a). The plasmon is given for light polarised in the direction in which the crystal conducts best. That polarisation's ε₁ first rises through zero at 4.13 eV, but with an ε₂ of 7.0 that is too damped to count as a plasmon. The lowest zero that is sharp, or has little loss, is the plasmon at 16.71 eV.", "Up to 8 eV, the mean ε₂ of the transitions between bands has a local peak of 9.5 at 5.4 eV. For light polarised in the direction in which the crystal conducts best, the ε₂ of the transitions between bands is already over 1 at 0.3 eV, the lowest energy that is looked at, so no onset is given. A clear window, in which it stays under 1 just above the plasmon, is looked for only where the plasmon lies under 5 eV.", "At 633 nm, depending on the polarisation, the reflectance runs from 62 to 64%, a contrast of 2 points.", "The absorption of a small sphere of it in water has no strong, clear peak between 0.5 and 5 eV, but rises to 48 μm² per μm³ by 5 eV. The sphere's plasmon needs ε₁ near −3.5 and a small ε₂.", "From 3.98 eV to 4.25 eV, ε₁ is negative for one polarisation and positive for another, and that is the widest of several such stretches. But to count as hyperbolic it has to be larger in size than ε₂ in both, and no such range is 0.05 eV wide. Within that stretch it comes nearest at 4.10 eV, where ε is −0.43 + 7.2i at 20° from a and 0.41 + 7.3i at 38° from c."]}, "run_times": {"this_property": ["r²SCAN single point with independent-particle optics (9 atoms, 640 k-points, 138 bands, k·p interpolation between the k-points): 4.3 min on 4 vCPUs (Intel Xeon)."]}}